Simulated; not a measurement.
{"material": "amorphous SiO₂/largely crystalline HfO₂ with an oxide layer of 50% Dy and 50% In, at 3.6×10¹⁴ cations/cm²", "family": "thinner and thicker dipole layers between amorphous silica and largely crystalline hafnia", "design": {"dopant": "Dy", "codopant": "In", "share": 50, "cations": 4}, "added_cations_1e14_per_cm2": {"Dy": 1.81, "In": 1.81}, "method": "Learned potentials made this structure. NEP89 quenched the two films, and PET-MAD relaxed them, and then, with every mass set to 25 u, melted the middle of the stack at 5000 K, held it at 3200 K for 4.5 ps, cooled it to 1400 K in 9 ps and then to 100 K, and relaxed it. r²SCAN in our DFT code at 500 eV (PAW, Γ point, dipole correction) then relaxed it for up to 12 steps, towards 0.12 eV/Å. Atoms tagged 0 stayed where the potentials put them, and those tagged 2 moved as one body. The undoped stacks' and crystalline oxides' values were calculated beforehand in our DFT code, with the same PAW files. A threshold shift is the vacuum step of a blank, which is the same stack with a layer of HfO₂, less this stack's. The learned potential is poor for open 4f shells, so it melted Y in place of Dy, and only the DFT relaxation tells the two apart. There Dy is trivalent, with its 4f electrons held in the core, so their levels are left out of the gap. The blank's layer has as many cations as this one. What HSE06 adds to the blank is taken from a blank with eight. No cell was tested for whether bonds still join the silica to the hafnia.", "check_against_measurements": "At this dose the method failed its check. With La, Al and Y, mean shifts from the blank were 0.165 V off, where predicting no shift gives 0.166, though the three came out in the measured order. From the stack with no layer, which wasn't the check's zero, they were 0.05 V off. The measured values were interpolated or scaled from other doses, and the other elements and quantities are unchecked at this one. Measured with Dy alone, in other stacks: about −0.25 V from a 1 nm cap, of which an unknown share reached the interface (Van Elshocht et al., Journal of Vacuum Science and Technology B 27, 209, 2009). No measured shift was compared for In.", "limits": "There is no silicon channel, gate metal or fixed charge, and the layer was put at the interface by hand. The potentials have no explicit long-range electrostatics. PET-MAD's energies favour large dipoles more than r²SCAN's do, so it probably exaggerates differences between layers. The slab's free faces can set its gap. The melt's height is fixed by an assumed volume for each oxide, which the added thickness mostly repeats.", "note": "This is one small glass. Its step scatters from glass to glass by 0.6 to 1.2 V, depending on the layer, so only the mean of many is a prediction. A state's shares are as our DFT code divides it among the atoms, and another division would give other shares.", "caution": "Some of these results are doubtful; see the notes after them.", "zero_of_the_shifts": "The blank only adds HfO₂ to HfO₂, which should shift nothing, yet its vacuum step lies 0.21 ± 0.05 V from that of the stack with no layer, for an unknown cause. So the zero of these shifts is unsure by about that much, and those from the blank were mostly more negative than the measured ones. This layer's mean shift is negative from the blank and positive from the stack with no layer, so the calculation doesn't show which way it moves a threshold.", "threshold_shift_of_all_cells_V": {"mean": -0.118, "standard_error": 0.064, "cells": 128, "mean_from_the_stack_with_no_layer": 0.095}, "r2SCAN": {"vacuum_step_hafnia_less_silica_eV": -2.031, "slab_gap_eV": 3.786, "highest_filled_state_shares": {"Si": 0.03, "O": 0.95, "Hf": 0.0, "In": 0.0, "Dy": 0.01}, "lowest_empty_state_shares": {"Si": 0.01, "O": 0.49, "Hf": 0.12, "In": 0.38, "Dy": 0.0}, "threshold_shift_V": 1.429, "largest_force_left_eV_per_angstrom": 0.204, "dopants": {"Dy": {"effective_coordination_number": 4.59, "oxygen_bond_angstrom": 2.235, "share_of_its_oxygens_on_Si": 0.56, "share_of_its_oxygens_on_Hf": 0.56}, "In": {"effective_coordination_number": 4.26, "oxygen_bond_angstrom": 2.108, "share_of_its_oxygens_on_Si": 0.22, "share_of_its_oxygens_on_Hf": 0.89}}, "Si_O_Si_bridges": 43, "oxygens_on_one_Si": 10, "O_O_bonds": 0}, "structure_from_the_learned_potentials": {"cell_angstrom": [10.5, 10.5, 28.0], "elements": "Si Si O O O O O Si O O Si O O O Si O O O Si O O Si Si O O O O Si O O O O Si O Si O Si O Si O O O O O Si O Si Si Si O O Si Si O O O O O O Si O O O O O Si O Si Si O Si O O O O Hf O Hf Hf Hf O O O O O O Hf Hf Hf O O O Hf Hf Hf O O O O O Hf O O O O Hf Hf O O Hf O Hf O O O Hf Hf O O O Hf Hf O O Hf O Hf Hf O Hf O Hf O O O O O O O O O O O O O O O O In O Dy In Dy O", "tags": "0001110101000000110010010001101100011110110111111000000001011011000101102221221221121121121221121121222211112222121212121211112221221111111122221111111111", "positions_angstrom": [[7.484, 8.54, 6.432], [7.099, 0.85, 6.421], [1.597, 6.34, 6.09], [7.108, 2.704, 11.421], [5.338, 4.587, 12.397], [9.711, 2.647, 11.702], [4.735, 9.194, 9.099], [3.497, 0.909, 12.01], [6.748, 2.186, 5.554], [2.034, 0.782, 12.697], [2.865, 2.581, 6.557], [6.34, 3.605, 7.665], [8.898, 7.745, 6.479], [1.711, 3.65, 6.12], [1.023, 4.974, 6.731], [5.766, 0.5, 7.32], [9.946, 5.874, 13.738], [5.045, 8.031, 13.987], [5.43, 6.338, 6.196], [4.28, 2.982, 5.917], [7.955, 2.09, 13.805], [6.027, 9.98, 8.571], [9.657, 0.68, 8.251], [7.856, 4.891, 12.564], [5.428, 6.012, 7.811], [2.886, 7.628, 8.047], [1.308, 4.886, 8.333], [3.762, 8.866, 13.452], [1.351, 6.482, 10.668], [9.919, 5.189, 6.54], [6.794, 0.042, 9.874], [0.409, 8.49, 12.167], [6.574, 5.019, 8.448], [10.076, 2.051, 9.045], [5.82, 3.424, 6.124], [1.508, 2.877, 10.406], [8.311, 1.951, 12.253], [2.815, 7.772, 12.711], [1.703, 7.875, 11.49], [6.456, 7.503, 5.766], [3.436, 1.136, 10.398], [10.046, 4.629, 10.064], [7.07, 8.876, 7.98], [2.648, 4.44, 12.797], [6.718, 4.267, 11.563], [6.597, 4.881, 10.064], [8.49, 5.229, 14.018], [3.923, 3.806, 12.087], [8.154, 9.912, 10.558], [3.097, 2.569, 8.157], [2.08, 8.963, 5.961], [1.762, 10.338, 6.791], [2.645, 7.499, 6.442], [8.332, 1.097, 7.441], [2.472, 10.2, 8.235], [7.482, 9.965, 5.62], [10.321, 6.966, 8.49], [2.461, 8.8, 10.399], [4.007, 6.961, 5.753], [0.529, 5.8, 9.452], [4.212, 2.258, 12.604], [2.395, 1.121, 6.036], [9.332, 10.086, 9.409], [3.876, 3.724, 10.445], [0.201, 0.15, 7.12], [9.241, 6.435, 7.369], [7.943, 5.784, 8.06], [10.413, 3.04, 10.287], [3.154, 8.936, 8.969], [8.074, 8.473, 11.24], [2.956, 2.571, 9.759], [5.884, 4.93, 5.468], [5.692, 4.257, 20.515], [5.695, 7.757, 20.509], [8.22, 0.764, 20.71], [0.405, 7.858, 18.398], [8.217, 7.762, 20.707], [4.436, 0.757, 22.093], [6.053, 0.798, 18.12], [9.686, 4.259, 22.105], [2.966, 7.754, 20.7], [4.283, 10.058, 12.473], [6.89, 6.042, 18.806], [0.445, 0.77, 20.511], [1.6, 2.462, 18.92], [1.427, 5.965, 18.815], [4.437, 4.255, 22.098], [1.68, 1.025, 14.611], [2.962, 9.316, 16.873], [5.726, 2.509, 22.473], [2.679, 2.62, 14.916], [0.442, 4.257, 20.522], [9.686, 7.76, 22.094], [8.046, 5.727, 16.974], [0.467, 4.038, 18.236], [3.286, 2.503, 22.527], [1.774, 9.462, 18.811], [9.143, 4.671, 18.137], [0.478, 9.512, 22.456], [0.145, 2.228, 14.591], [1.854, 9.508, 20.988], [0.444, 7.756, 20.511], [2.97, 0.76, 20.702], [3.287, 9.505, 22.514], [6.751, 7.657, 16.712], [0.594, 0.786, 18.319], [5.489, 4.43, 18.504], [6.556, 2.627, 18.828], [8.536, 6.015, 22.526], [9.689, 0.761, 22.096], [5.697, 0.767, 20.514], [1.85, 2.507, 21.001], [1.3, 4.734, 16.52], [5.726, 9.508, 22.46], [4.229, 7.568, 16.631], [7.102, 6.01, 20.998], [5.484, 6.64, 15.246], [8.218, 4.26, 20.719], [4.304, 6.206, 18.72], [3.288, 6.01, 22.524], [5.542, 7.853, 18.391], [7.105, 9.512, 20.997], [4.978, 1.542, 16.686], [6.172, 4.83, 16.588], [8.304, 9.172, 16.799], [4.537, 9.67, 18.077], [4.435, 7.754, 22.088], [1.85, 6.004, 21.001], [8.539, 9.511, 22.525], [2.919, 5.904, 17.195], [0.476, 6.012, 22.472], [7.102, 2.511, 21.003], [10.029, 2.224, 17.419], [1.661, 0.376, 16.623], [6.976, 9.405, 18.784], [3.895, 5.343, 15.357], [9.311, 7.302, 17.3], [3.723, 4.008, 17.706], [9.826, 9.666, 18.078], [1.729, 7.7, 16.89], [8.538, 2.51, 22.532], [5.726, 6.009, 22.465], [0.478, 2.507, 22.475], [2.966, 4.256, 20.716], [7.498, 6.386, 14.66], [7.632, 0.635, 16.805], [8.656, 4.301, 15.386], [8.448, 0.394, 11.84], [8.799, 2.109, 15.648], [3.029, 9.59, 14.793], [9.104, 8.13, 13.092], [4.35, 3.258, 15.828], [1.16, 4.286, 14.297], [8.962, 9.234, 15.015]]}, "structure_after_r2SCAN": {"cell_angstrom": [10.5, 10.5, 28.0], "elements": "Si Si O O O O O Si O O Si O O O Si O O O Si O O Si Si O O O O Si O O O O Si O Si O Si O Si O O O O O Si O Si Si Si O O Si Si O O O O O O Si O O O O O Si O Si Si O Si O O O O Hf O Hf Hf Hf O O O O O O Hf Hf Hf O O O Hf Hf Hf O O O O O Hf O O O O Hf Hf O O Hf O Hf O O O Hf Hf O O O Hf Hf O O Hf O Hf Hf O Hf O Hf O O O O O O O O O O O O O O O O In O Dy In Dy O", "tags": "0001110101000000110010010001101100011110110111111000000001011011000101102221221221121121121221121121222211112222121212121211112221221111111122221111111111", "positions_angstrom": [[7.484, 8.54, 6.432], [7.099, 0.85, 6.421], [1.597, 6.34, 6.09], [7.157, 2.616, 11.163], [5.464, 4.471, 12.416], [9.764, 2.655, 11.703], [4.735, 9.194, 9.099], [3.822, 0.752, 11.857], [6.748, 2.186, 5.554], [2.318, 0.474, 12.322], [2.865, 2.581, 6.557], [6.34, 3.605, 7.665], [8.898, 7.745, 6.479], [1.711, 3.65, 6.12], [1.023, 4.974, 6.731], [5.766, 0.5, 7.32], [10.234, 5.629, 13.264], [5.489, 7.722, 13.561], [5.43, 6.338, 6.196], [4.28, 2.982, 5.917], [7.754, 2.074, 13.595], [6.027, 9.98, 8.571], [9.657, 0.68, 8.251], [8.006, 4.768, 12.251], [5.428, 6.012, 7.811], [2.886, 7.628, 8.047], [1.308, 4.886, 8.333], [4.227, 8.612, 13.087], [1.315, 6.53, 10.672], [9.919, 5.189, 6.54], [6.83, -0.044, 9.891], [0.823, 8.52, 12.491], [6.574, 5.019, 8.448], [10.076, 2.051, 9.045], [5.82, 3.424, 6.124], [1.584, 2.743, 10.405], [8.314, 1.897, 12.102], [3.251, 7.547, 12.339], [1.885, 7.838, 11.492], [6.456, 7.503, 5.766], [3.754, 1.146, 10.284], [10.129, 4.602, 10.091], [7.07, 8.876, 7.98], [2.701, 4.185, 12.786], [6.764, 4.161, 11.428], [6.518, 4.91, 10.038], [8.813, 4.991, 13.623], [4.028, 3.694, 12.096], [8.23, 9.839, 10.504], [3.097, 2.569, 8.157], [2.08, 8.963, 5.961], [1.762, 10.338, 6.791], [2.645, 7.499, 6.442], [8.332, 1.097, 7.441], [2.472, 10.2, 8.235], [7.482, 9.965, 5.62], [10.321, 6.966, 8.49], [2.401, 8.859, 10.362], [4.007, 6.961, 5.753], [0.541, 5.81, 9.446], [4.39, 2.129, 12.634], [2.395, 1.121, 6.036], [9.379, 10.036, 9.349], [3.954, 3.68, 10.466], [0.201, 0.15, 7.12], [9.241, 6.435, 7.369], [7.943, 5.784, 8.06], [10.493, 3.011, 10.271], [3.154, 8.936, 8.969], [8.298, 8.39, 11.164], [3.052, 2.524, 9.748], [5.884, 4.93, 5.468], [5.918, 3.824, 19.968], [5.92, 7.324, 19.961], [8.446, 0.331, 20.162], [0.674, 7.433, 17.869], [8.443, 7.329, 20.159], [4.662, 0.324, 21.545], [6.136, 0.354, 17.635], [9.911, 3.827, 21.557], [3.192, 7.321, 20.152], [4.692, 9.923, 12.218], [7.128, 5.625, 18.305], [0.671, 0.337, 19.964], [1.83, 2.007, 18.369], [1.667, 5.529, 18.279], [4.663, 3.822, 21.551], [1.51, 0.272, 14.079], [3.2, 8.884, 16.368], [5.951, 2.076, 21.925], [2.406, 1.94, 14.616], [0.667, 3.824, 19.974], [9.912, 7.327, 21.546], [8.318, 5.374, 16.521], [0.708, 3.616, 17.729], [3.512, 2.07, 21.98], [2.001, 9.034, 18.295], [9.402, 4.273, 17.655], [0.703, 9.079, 21.908], [-0.02, 1.457, 14.038], [2.08, 9.075, 20.441], [0.669, 7.323, 19.963], [3.196, 0.327, 20.155], [3.513, 9.072, 21.966], [6.981, 7.28, 16.253], [0.775, 0.352, 17.788], [5.728, 3.974, 17.902], [6.737, 2.182, 18.269], [8.762, 5.582, 21.979], [9.915, 0.328, 21.549], [5.922, 0.334, 19.966], [2.076, 2.074, 20.454], [1.509, 4.281, 15.99], [5.951, 9.075, 21.913], [4.47, 7.122, 16.068], [7.328, 5.577, 20.45], [5.752, 6.165, 14.733], [8.443, 3.828, 20.171], [4.526, 5.731, 18.147], [3.513, 5.577, 21.977], [5.739, 7.39, 17.871], [7.33, 9.079, 20.449], [5.001, 0.997, 16.196], [6.51, 4.481, 16.074], [8.496, 8.787, 16.454], [4.715, 9.183, 17.651], [4.66, 7.322, 21.54], [2.075, 5.572, 20.453], [8.764, 9.078, 21.977], [3.162, 5.45, 16.601], [0.702, 5.579, 21.925], [7.327, 2.078, 20.456], [10.196, 1.807, 16.935], [1.692, -0.253, 16.083], [7.165, 8.986, 18.28], [4.215, 4.837, 14.906], [9.571, 6.943, 16.788], [3.964, 3.523, 17.128], [9.998, 9.241, 17.738], [1.986, 7.264, 16.36], [8.764, 2.077, 21.984], [5.951, 5.576, 21.917], [0.703, 2.074, 21.928], [3.192, 3.823, 20.168], [7.879, 6.125, 14.349], [7.73, 0.215, 16.38], [9.122, 3.986, 14.898], [8.562, 0.362, 11.732], [8.826, 1.672, 15.282], [3.387, 9.243, 14.373], [9.36, 7.835, 12.931], [4.213, 2.608, 15.209], [0.992, 3.588, 13.926], [9.258, 9.051, 14.708]]}, "notes_on_the_results": {"known_limit": "Where our DFT code holds a lanthanide's 4f shell in the core, it uses pslibrary's PAW files with an added f projector. That projector was set by agreement with VASP, so a repeat in VASP isn't wholly independent. "}, "run_times": ["melt and quench of 2 cells with the learned potential PET-MAD, 64 runs (154 atoms): 1,740 to 5,097 s each on 4 vCPUs (AMD EPYC, Intel Xeon).", "r²SCAN relaxation in our DFT code, 128 runs (154 atoms): 79 to 1,364 s each on 16 vCPUs (AMD EPYC, Intel Xeon).", "HSE06 single point in our DFT code, 4 runs (154 atoms): 399 to 471 s each on 16 vCPUs (AMD EPYC)."]}